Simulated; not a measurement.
{"formula": "Ac2O3", "space_group": "P-3m1", "property": "electric field gradients and quadrupole couplings", "method": {"name": "r²SCAN", "program": "dft", "known_error": "In our tests on 74 crystals, 83 quadrupole couplings of various elements lay typically 10% from the measured ones, and within 25% four times in five, though small ones can be far off."}, "notes": ["The gradients are for atoms at rest. Vzz is the tensor's principal value of largest size. A coupling is the size of eQVzz/h, for the isotope's tabulated quadrupole moment Q (Stone, IAEA, INDC(NDS)-0833, 2021). A site's number counts its element's sites in the structure's order.", "We haven't compared a gradient at Ac with measurement, so the known error doesn't cover it.", "The values leave out spin–orbit coupling.", "The remaining notes are on the crystal's structure and ground state.", "The gap in r²SCAN is typically 20 to 30% too narrow, by our tests.", "With spin–orbit coupling a gap in r²SCAN is usually too narrow, so it needn't be nearer the real one than the gap without."], "structure": {"cell": {"a": 4.095, "c": 6.315}, "sites": [["Ac", "2d", "1/3", "2/3", 0.2453], ["O", "1a", 0, 0, 0], ["O", "2d", "1/3", "2/3", 0.6445]], "relaxed_in": "r²SCAN", "starting_structure": "a measured one from the Crystallography Open Database"}, "values": {"sites": {"Ac": {"Vzz_1e21_V_per_m2": 25.7, "asymmetry": 0.0}, "O1": {"Vzz_1e21_V_per_m2": -0.74, "asymmetry": 0.0, "Vzz_axis": "along c", "isotope": "17O", "quadrupole_coupling_size_MHz": 0.461, "highest_NQR_line_MHz": 0.138}, "O2": {"Vzz_1e21_V_per_m2": 0.9, "asymmetry": 0.0, "Vzz_axis": "along c (towards a neighbouring Ac)", "isotope": "17O", "quadrupole_coupling_size_MHz": 0.558, "highest_NQR_line_MHz": 0.167}}}, "ground_state": {"method": "r²SCAN", "program": "dft", "energy_above_hull_meV_per_atom": 0, "magnetic_order": "none"}, "notes_on_the_results": {"notes": ["By Löwdin's projections, O1's p orbital along the axis of Vzz holds 1.65 electrons, and the two across it 1.63 each on average; O2's p orbital along the axis of Vzz holds 1.60 electrons, and the two across it 1.62 each on average. These counts move charge from anions to cations, so they compare only between sites with like neighbours, and to about 0.03 electron. In our tests an imbalance of under 0.2 electron followed the gradient poorly."]}, "run_times": {"this_property": ["r²SCAN single point with electric field gradients (5 atoms, 450 k-points): 7 s on 4 vCPUs (AMD EPYC).", "r²SCAN single point (5 atoms, 450 k-points): 8 s on 4 vCPUs (AMD EPYC).", "Together these used 60 vCPU-seconds."]}}